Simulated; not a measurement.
{"formula": "PdTi2S6", "space_group": "P-1", "property": "one free layer's structure and bands, and the energy to peel it off the crystal", "method": {"name": "r²SCAN+rVV10, with HSE06 for the gap that is marked so", "program": "dft", "known_error": "In our tests its exfoliation energies lay within the wide scatter of measurements for three crystals and 35% under the one measurement for a fourth, the gaps of 11 monolayers were on average a fifth narrower than tunnelling spectra give on a substrate (which itself narrows them), and the ionisation energies of three dichalcogenides were within 0.15 eV of the usual values on a substrate, so that with the narrow gaps their affinities came out 0.4 to 0.6 eV too large, while wide-gap BN's ionisation energy was 1.5 eV too small. Those tests were all without HSE06."}, "notes": ["Here k is in the reciprocal vectors of the layer's cell.", "The layer's values leave out spin–orbit coupling.", "The shortest contact between the crystal's layers is S–S.", "The layer was relaxed with about 14 Å of vacuum between its images, keeping its symmetry, and wasn't tested for distortions or unstable vibrations. Its cell is converged to about 0.3% by its stress, with any steps made between relaxations in fixed cells.", "The space group and the ground state are the bulk crystal's, as are the sizes of the errors in the later notes, though their warnings about the method hold for the layer too."], "caution": "Some of these results are doubtful; see the notes after them.", "values": {"exfoliation_energy_meV_per_Å2": 21.5, "exfoliation_energy_meV_per_atom": 75, "layer_band_gap_eV": 0.45, "layer_gap_is_direct": false, "layer_least_direct_gap_eV": 0.71, "layer_valence_top_at": "Γ", "layer_conduction_bottom_at": "k = (0.5, 0)", "layer_band_gap_hse06_eV": 1.02, "layer_ionisation_energy_eV": 5.78, "layer_electron_affinity_eV": 5.33, "layer_magnetic_order": "none", "layer_thickness_between_outermost_nuclei_Å": 3.49, "layer_strain_when_freed_percent": {"least": -0.6, "greatest": -0.4}, "layer_spacing_in_the_crystal_Å": 5.55, "shortest_contact_between_layers_Å": 3.18}, "structure": {"free_layer": {"layer_group_in_its_standard_setting": "p-1", "cell": {"a": 3.24, "b": 9.646, "gamma": 97.0}, "columns": ["element", "x", "y", "height_Å"], "atoms": [["Pd", 0.0, 0.0, 0.0], ["Ti", 0.3924, 0.7218, -0.328], ["Ti", 0.6076, 0.2782, 0.328], ["S", 0.9392, 0.8383, -1.747], ["S", 0.0619, 0.2019, -1.313], ["S", 0.8772, 0.5276, -0.918], ["S", 0.1228, 0.4724, 0.918], ["S", 0.9381, 0.7981, 1.313], ["S", 0.0609, 0.1617, 1.747]], "relaxed_in": "r²SCAN+rVV10"}, "bulk_crystal": {"cell": {"a": 3.252, "b": 5.92, "c": 9.701, "alpha": 101.96, "beta": 97.04, "gamma": 104.46}, "sites": [["Pd", "1a", 0, 0, 0], ["Ti", "2i", 0.434, 0.0582, 0.7274], ["S", "2i", 0.0368, 0.8335, 0.4494], ["S", "2i", 0.1082, 0.3062, 0.8809], ["S", "2i", 0.1766, 0.2362, 0.2373]], "relaxed_in": "r²SCAN+rVV10", "starting_structure": "a calculated one from the Alexandria database"}}, "ground_state": {"method": "r²SCAN+rVV10", "program": "dft", "energy_above_hull_meV_per_atom": 121, "magnetic_order": "none"}, "notes_on_the_results": {"notes": ["Where the edges lie is less sure than the gap, since other valleys may come close.", "In HSE06, by the DFT code, at the same positions and without spin–orbit coupling, the layer's gap is 1.02 eV, indirect by 0.34 eV. The crystal's gap in HSE06 is 1.11 eV.", "The remaining notes are on the crystal's structure and ground state.", "At its size, the gap in r²SCAN+rVV10 is typically 20 to 40% too narrow, by our tests, and can be under half the real one."]}, "run_times": {"this_property": ["r²SCAN+rVV10 single point, 8 runs (9 atoms, 280 k-points): 8 to 11 s each on 16 vCPUs (AMD EPYC), summing to 73 s.", "r²SCAN+rVV10 single point, 2 runs (9 atoms, 40 k-points, cell with vacuum): 13 to 19 s each on 4 vCPUs (AMD EPYC).", "r²SCAN+rVV10 relaxation in a fixed cell, 5 runs (9 atoms, 40 k-points, cell with vacuum): from 10 s to 13 s (both of those: 5 steps) on 16 vCPUs (AMD EPYC), summing to 60 s.", "r²SCAN+rVV10 single point with band energies, 2 runs (9 atoms, 40 k-points, cell with vacuum): 7 s (bands at 14 k-points) and 12 s (bands at 116 k-points) on 16 vCPUs (AMD EPYC).", "HSE06 single point with band energies (9 atoms, 24 k-points, bands at 2 k-points, cell with vacuum): 16 s on 32 vCPUs (AMD EPYC).", "HSE06 single point with band energies (9 atoms, 120 k-points, bands at 8 k-points): 24 s on 16 vCPUs (AMD EPYC).", "Together these used 58 vCPU-minutes."]}}